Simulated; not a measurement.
{"formula": "Ba2ZrS4", "space_group": "I4/mmm", "property": "relaxed structure and ground state", "method": {"name": "BLYP", "program": "dft", "in_general": "The crystal is relaxed with density functional theory in a plane-wave PAW code, using BLYP, a GGA functional, with spin. DFT starts from a learned potential's guess (PET-MAD or PET-OMat) where that lies near the starting structure, and from the starting structure too where the guess goes far. A few collinear magnetic orders are tried wherever a moment survives, and the relaxation keeps the starting symmetry unless such an order lowers it. All this is at 0 K, for perfectly ordered crystals, without zero-point energy, spin–orbit coupling, a Hubbard U or long-range dispersion forces."}, "values": {"volume_Å3_per_atom": 29.56, "density_g_per_cm3": 3.97, "formation_energy_eV_per_atom": -2.024, "band_gap_eV": 0.75, "least_direct_gap_eV": 0.94, "magnetic_order": "none"}, "structure": {"cell": {"a": 5.073, "c": 16.081}, "sites": [["Ba", "4e", 0, 0, 0.3573], ["Zr", "2a", 0, 0, 0], ["S", "4c", 0, 0.5, 0], ["S", "4e", 0, 0, 0.163]], "relaxed_in": "BLYP", "starting_structure": "a calculated one from the Materials Project", "before_relaxation": {"space_group": "I4/mmm", "cell": {"a": 4.989, "c": 15.881}, "sites": [["Ba", "4e", 0, 0, 0.3582], ["Zr", "2a", 0, 0, 0], ["S", "4c", 0, 0.5, 0], ["S", "4e", 0, 0, 0.1627]]}}, "notes_on_the_results": {"notes": ["Relaxed Ba₂ZrS₄: space group I4/mmm, 7 atoms in the primitive cell, 29.56 Å³ per atom, 3.97 g/cm³", "Neighbours: Ba has 9 S (1 at 3.12, 4 at 3.42 and 4 at 3.60 Å). Zr has 6 S (4 at 2.54 and 2 at 2.62 Å) [ZrS₆ octahedron]. S1 has 2 Zr at 2.54 Å (180° apart) and 4 Ba at 3.42 Å. S2 has 1 Zr at 2.62 Å and 5 Ba (1 at 3.12 and 4 at 3.60 Å).", "Formation energy: −2.024 eV per atom, from bcc Ba (space group Im-3m), hcp Zr (space group P6_3/mmc) and orthorhombic S₈ (space group Fddd).", "Magnetism: no moments survive from a start with parallel spins.", "Band gap (BLYP): 0.75 eV, indirect, from the zone-boundary point k = (0.5, 0.5, 0) to Γ. The least direct gap is 0.94 eV, at Γ. Here k is in the reciprocal axes of the conventional cell."]}, "run_times": {"this_calculation": ["BLYP single point, 3 runs (7 atoms): from 5 s (243 k-points) to 7 s (256 k-points) on 4 vCPUs, summing to 18 s.", "BLYP relaxation (7 atoms, 100 k-points, 6 steps): 12 s on 4 vCPUs (AMD EPYC).", "BLYP single point with band energies, 2 runs (7 atoms, 100 k-points): 6 s (bands at 7 k-points) and 7 s (bands at 66 k-points) on 4 vCPUs.", "Together these used 2.9 vCPU-minutes."]}}